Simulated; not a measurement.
{"formula": "BaRhF6", "space_group": "R-3", "property": "magnetocrystalline anisotropy and orbital moments", "method": {"name": "r²SCAN with spin–orbit coupling", "program": "dft", "known_error": "Our tests hardly cover such a crystal, and so don't give its error."}, "notes": ["These values belong to the calculated collinear order, which may well not be the real one, and another order would have others.", "With 4d and 5d ions we have set three insulators against measurements, whose sizes are uncertain by a factor of two or three. For SrRu₂O₆ and NaOsO₃ r²SCAN gave the measured easy axis, but a smaller size, by up to about five times, or fifteen with canting left out. For (NH₄)₂ReF₆, with rubidium standing in for its ammonium, it gave about twice the size that a powder's susceptibility suggests, and the other sign.", "The finest k-mesh has 432 points, with a smearing of 0.05 eV.", "The anisotropy is for 0 K, and includes the dipolar energy.", "The remaining notes are on the crystal's structure and ground state.", "r²SCAN can choose the wrong magnetic order, or give one to a crystal that really has none."], "caution": "Some of these results are doubtful; see the notes after them.", "values": {"anisotropy_constant_MJ_per_m3": -6.47, "anisotropy_energy_meV_per_magnetic_atom": -5.1, "easy_plane_at_right_angles_to": "c", "direction_is_clear_of_the_known_error": null, "spin_magnetisation_T": 0.09}, "structure": {"cell": {"a": 5.386, "c": 15.183}, "sites": [["Ba", "3a", 0, 0, 0], ["Rh", "3b", 0, 0, 0.5], ["F", "18f", 0.015, 0.4304, 0.092]], "relaxed_in": "r²SCAN", "starting_structure": "a calculated one from the Alexandria database"}, "ground_state": {"method": "r²SCAN", "program": "dft", "energy_above_hull_meV_per_atom": 64, "magnetic_order": "ferromagnetic", "kind_of_order_is_decided_in_this_method": false}, "notes_on_the_results": {"notes": ["These values may be far off, even in sign, since it is an insulator whose Rh has 3 of one spin's d orbitals, and 2 of the other's, over 80% full.", "The anisotropy is from self-consistent runs with spin–orbit coupling, since second variation fails for it. In r²SCAN, without the coupling, the spin moments within atomic spheres are Rh 0.59, F 0.04 μB. Without spin–orbit coupling, and on a rough k-mesh, the gap is about 0.3 eV. With the coupling, the narrowest in the self-consistent runs is 0.30 eV.", "The spins come out lying in the plane at right angles to c. Along c they cost 5.14 meV per magnetic atom more, so K = −6.47 MJ/m³.", "No orbital moments are given, since they come from second variation, which fails for this crystal.", "The anisotropy field 2|K|/M would be 177.5 T, but no field, magnetic hardness or energy product is given as a value where μ₀M is under 0.2 T.", "The remaining notes are on the crystal's structure and ground state.", "The crystal lies 64 meV per atom above another structure of this formula, one built by analogy with a form of BaIrF₆, in space group R-3 too but with its atoms arranged differently.", "Another structure of this formula, one from the Materials Project in space group R-3m, lies 59 meV per atom below the crystal.", "The magnetic order is undecided, since the lowest states are too close to rank with confidence.", "The gap depends on the order: in r²SCAN and on the same k-points, another state, with opposed spins and no net moment, has a gap that is 0.16 eV wider.", "Without a U, the gap in r²SCAN of a compound with moments on an open d shell can be several times too narrow.", "The ground state leaves out spin–orbit coupling, which is strong on Rh, and can change or remove the moments, and with them the order and any gap."]}, "run_times": {"this_property": ["r²SCAN single point with force-theorem magnetic anisotropy, stopped by an error (8 atoms, 5×5×5 k-mesh, spin-polarised): 17 s on 16 vCPUs (AMD EPYC).", "r²SCAN single point (8 atoms, 5×5×5 k-mesh, spin-polarised): 14 s on 4 vCPUs (AMD EPYC).", "pymatgen, Ewald sums of magnetic dipoles: 1 s on 4 vCPUs (AMD EPYC).", "r²SCAN+SOC single point, 2 runs (8 atoms, 5×5×5 k-mesh): 36 s to 1.7 min each on 4 vCPUs (AMD EPYC).", "r²SCAN+SOC single point, 2 runs (8 atoms, 432 k-points): 36 s to 1.9 min each on 16 vCPUs (AMD EPYC).", "Together these used 54 vCPU-minutes."]}}